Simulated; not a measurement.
{"formula": "BaZrGeO5", "space_group": "C2/c", "property": "surface energy and band edges", "of": {"face": "(1 0 0)", "termination": "O, with O at 0.65 Å and BaZrGeO at 1.25 Å beneath it as cut"}, "method": {"name": "r²SCAN on a slab, with HSE06 for the band edges that are marked so", "program": "dft", "known_error": "In our tests on ten faces, ionisation energies were on average 0.4 eV off in HSE06 and 0.8 in r²SCAN, and up to 1.1 and 1.7 too low (MgO), and seven faces' affinities 0.3 and 0.4 eV off on average, and up to 0.9 and 1.2; the surface energy is untested."}, "notes": ["The band edges are the crystal's own, and leave out the face's states in the gap.", "The cut breaks 5.5 Ba–O (2.71 Å) and 5.5 Zr–O (2.16 Å) bonds per nm², for the two new faces together.", "The slab is bare and stoichiometric. A learned potential (PET-OMat) chose its cut and starting positions, from which r²SCAN relaxed it, with its middle held. A reconstruction may have been missed.", "The remaining notes are on the crystal's structure and ground state.", "The gap in r²SCAN is typically 20 to 30% too narrow, by our tests."], "values": {"surface_energy_J_per_m2": 0.57, "ionisation_energy_eV": 6.45, "electron_affinity_eV": 2.23, "ionisation_energy_hse06_eV": 7.23, "electron_affinity_hse06_eV": 1.88, "gap_at_face_eV": 3.92, "filled_surface_states_above_valence_top_eV": 0.29, "tensile_surface_stress_averaged_over_directions_N_per_m": 2.0, "outer_atoms_move_out_from_slab_middle_A": {"O": -0.2}}, "structure": {"cell": {"a": 7.156, "b": 9.597, "c": 7.636, "beta": 113.46}, "sites": [["Ba", "4e", 0, 0.332, 0.25], ["Zr", "4a", 0, 0, 0], ["Ge", "4e", 0, 0.687, 0.25], ["O", "4e", 0, 0.0661, 0.25], ["O", "8f", 0.0914, 0.207, 0.6117], ["O", "8f", 0.1903, 0.425, 0.9054]], "relaxed_in": "r²SCAN", "starting_structure": "a calculated one from the Alexandria database", "slab": {"atoms": 96, "thickness_A": 19.7, "surface_cell": {"a": 7.64, "b": 9.6, "gamma": 90.0}}}, "ground_state": {"method": "r²SCAN", "program": "dft", "energy_above_hull_meV_per_atom": 13, "magnetic_order": "none"}, "run_times": {"this_property": ["The learned potential PET-OMat, first guess at the structure, which DFT may not use (16 atoms): 11 s on 4 vCPUs (AMD EPYC).", "The learned potential PET-OMat, screening and relaxations of candidate slabs, 3 runs (at most 128 atoms): from 2.2 min (1 face) to 10 min (15 faces) on 16 vCPUs (Intel Xeon), summing to 15 min.", "r²SCAN relaxation in a fixed cell, 6 runs (cell with vacuum): from 21 s (32 atoms, 9 k-points, 7 steps) to 90 s (96 atoms, 6 k-points, 10 steps) on 16 vCPUs, summing to 5.3 min.", "r²SCAN single point, 8 runs (cell with vacuum): from 14 s (64 atoms, 4 k-points) to 38 s (96 atoms, 6 k-points) on 16 vCPUs, summing to 3.2 min.", "r²SCAN single point, 4 runs: from 13 s (16 atoms, 72 k-points) to 32 s (32 atoms, 6 k-points, cell with vacuum) on 4 vCPUs, summing to 75 s.", "r²SCAN single point with band energies, 3 runs (cell with vacuum): from 35 s (48 atoms, 12 k-points, bands at 29 k-points) to 83 s (96 atoms, 6 k-points, bands at 17 k-points) on 16 vCPUs (AMD EPYC), summing to 3.2 min.", "r²SCAN single point with band energies, 2 runs (16 atoms, bands at 1 k-point): 8 s (24 k-points) and 11 s (30 k-points) on 4 vCPUs.", "HSE06 single point with band energies (16 atoms, 24 k-points, bands at 2 k-points): 12 s on 16 vCPUs (AMD EPYC).", "HSE06 single point, 3 runs (cell with vacuum): from 46 s (32 atoms, 6 k-points) to 97 s (64 atoms, 4 k-points) on 16 vCPUs (AMD EPYC), summing to 3.3 min.", "Together these used 8.2 vCPU-hours.", "These runs were for 3 cuts of its faces together."]}}